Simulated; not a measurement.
{"formula": "Ac6MnGe2S14", "space_group": "P3", "property": "electric field gradients and quadrupole couplings", "method": {"name": "r²SCAN+rVV10", "program": "dft", "known_error": "In our tests on 74 crystals, none a known magnet or with a U, 83 quadrupole couplings lay typically 10% from the measured ones, but small ones can be far off, and in four salts with nearly degenerate d orbitals Fe's Mössbauer splittings were mostly 1.6 to 3 times too large."}, "notes": ["The gradients are for atoms at rest. Vzz is the tensor's principal value of largest size. A coupling is the size of eQVzz/h, for the isotope's tabulated quadrupole moment Q (Stone, IAEA, INDC(NDS)-0833, 2021). A site's number counts its element's sites in the structure's order.", "We haven't compared a gradient at Ac1 and Ac2 with measurement, so the known error doesn't cover it.", "The gradients are those of the magnetic state, whose order, uneven filling of the orbitals or slight distortion can give a site a gradient or an asymmetry that the structure's symmetry forbids. Where it makes a site's atoms differ, the largest is given. An NQR line leaves out the hyperfine field of that order, which would split it.", "The values leave out spin–orbit coupling.", "The remaining notes are on the crystal's structure and ground state.", "Without a U, the gap in r²SCAN+rVV10 of a compound with moments on an open d shell can be several times too narrow.", "r²SCAN+rVV10 can choose the wrong magnetic order, or give one to a crystal that really has none."], "caution": "Some of these results are doubtful; see the notes after them.", "structure": {"cell": {"a": 10.683, "c": 5.899}, "sites": [["Mn", "1a", 0, 0, 0.0026], ["Ac", "3d", 0.1243, 0.3572, 0.2655], ["Ac", "3d", 0.3571, 0.2346, 0.7556], ["Ge", "1b", "1/3", "2/3", 0.8466], ["Ge", "1c", "2/3", "1/3", 0.3357], ["S", "1b", "1/3", "2/3", 0.4764], ["S", "1c", "2/3", "1/3", 0.9665], ["S", "3d", 0.0811, 0.2406, 0.7641], ["S", "3d", 0.1132, 0.5891, 0.9869], ["S", "3d", 0.2408, 0.1574, 0.2375], ["S", "3d", 0.5231, 0.1139, 0.479]], "relaxed_in": "r²SCAN+rVV10", "starting_structure": "a guess, made by putting other elements into another crystal's structure, and relaxing or resizing it with learned potentials"}, "values": {"sites": {"Mn": {"Vzz_1e21_V_per_m2": 0.26, "asymmetry": 0.0, "Vzz_axis": "along c", "isotope": "55Mn", "quadrupole_coupling_size_MHz": 2.09, "highest_NQR_line_MHz": 0.626}, "Ac1": {"Vzz_1e21_V_per_m2": 17.8, "asymmetry": 0.87}, "Ac2": {"Vzz_1e21_V_per_m2": -20.6, "asymmetry": 0.94}, "Ge1": {"Vzz_1e21_V_per_m2": -1.8, "asymmetry": 0.0, "isotope": "73Ge", "quadrupole_coupling_size_MHz": 8.53, "highest_NQR_line_MHz": 1.42}, "Ge2": {"Vzz_1e21_V_per_m2": -2.69, "asymmetry": 0.0, "isotope": "73Ge", "quadrupole_coupling_size_MHz": 12.8, "highest_NQR_line_MHz": 2.13}, "S1": {"Vzz_1e21_V_per_m2": 13.3, "asymmetry": 0.0, "isotope": "33S", "quadrupole_coupling_size_MHz": 22.3, "highest_NQR_line_MHz": 11.2}, "S2": {"Vzz_1e21_V_per_m2": 13.8, "asymmetry": 0.0, "isotope": "33S", "quadrupole_coupling_size_MHz": 23.2, "highest_NQR_line_MHz": 11.6}, "S3": {"Vzz_1e21_V_per_m2": 3.25, "asymmetry": 0.42, "isotope": "33S", "quadrupole_coupling_size_MHz": 5.45, "highest_NQR_line_MHz": 2.81}, "S4": {"Vzz_1e21_V_per_m2": 14.3, "asymmetry": 0.01, "isotope": "33S", "quadrupole_coupling_size_MHz": 23.9, "highest_NQR_line_MHz": 12.0}, "S5": {"Vzz_1e21_V_per_m2": 3.04, "asymmetry": 0.36, "isotope": "33S", "quadrupole_coupling_size_MHz": 5.11, "highest_NQR_line_MHz": 2.61}, "S6": {"Vzz_1e21_V_per_m2": 14.3, "asymmetry": 0.06, "isotope": "33S", "quadrupole_coupling_size_MHz": 23.9, "highest_NQR_line_MHz": 12.0}}}, "ground_state": {"method": "r²SCAN+rVV10", "program": "dft", "energy_above_hull_meV_per_atom": 0, "magnetic_order": "ferromagnetic", "kind_of_order_is_decided_in_this_method": false}, "notes_on_the_results": {"notes": ["By Löwdin's projections, Mn's d orbitals hold 5.32 electrons, and dxy + dx²−y² − (dxz + dyz)/2 − dz² is −0.01, with z along the axis of Vzz. These counts move charge from anions to cations, so they compare only between sites with like neighbours, and to about 0.03 electron. A positive imbalance makes Vzz more positive, but uneven p orbitals, which aren't counted, often outweigh it.", "Where the asymmetry is near 1, Vzz's sign and axis say little.", "The remaining notes are on the crystal's structure and ground state.", "The magnetic order is undecided, since the lowest states are too close to rank with confidence.", "The gap depends on the order: in r²SCAN+rVV10 and on the same k-points, another state, with opposed spins and no net moment, has a gap that is 0.10 eV wider."]}, "run_times": {"this_property": ["r²SCAN+rVV10 single point with electric field gradients (23 atoms, 128 k-points, spin-polarised): 2.7 min on 16 vCPUs (Intel Xeon).", "r²SCAN+rVV10 single point (23 atoms, 128 k-points, spin-polarised): 3.7 min on 16 vCPUs (Intel Xeon).", "Together these used 1.7 vCPU-hours."]}}